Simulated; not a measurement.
{"property": "hyperfine couplings of a paramagnetic defect, as ESR and ENDOR would see them", "host": "anatase TiO₂", "formula": "TiO2", "defect": "Al on a site of Ti", "symbol": "Al_Ti", "charge": 1, "spin_S": "1", "method": "Every coupling is calculated by DFT, and not measured, in the plane-wave PAW program VASP 6.6.1 (a patched build), with the tensors as in Szász, Hornos, Marsman and Gali (Phys. Rev. B 88, 075202). Each is under its method's name: the screened hybrid HSE06; DD-PBE0, an unscreened hybrid with a share of 1/ε∞ = 0.166 of exact exchange (with ε∞ from r²SCAN in our DFT code); the meta-GGA r²SCAN; or the GGA PBEsol. With less exact exchange a trapped carrier tends to spread further. The cell has 162 sites, on r²SCAN's lattice from our DFT code, with the Γ point alone, a cutoff of 400 eV and the PAW files Al_GW, O and Ti_sv. The starting structure and the spin came from an earlier search over sites, shapes and spins, in r²SCAN and HSE06 in our DFT code. HSE06 relaxed it at that spin, aiming at forces under 0.05 eV/Å. Each method was then made self-consistent at that one structure and spin, from HSE06's orbitals. The contact term includes VASP's perturbative term for the core's polarisation at O and Ti, which VASP finds with a GGA's potential in every method. It leaves out the frozen core's polarisation at Al. No zero-field splitting is given, since this method can't give one for spins on heavier atoms or on separate anions. The calculation is scalar-relativistic, with no spin–orbit coupling, and so has no g shift and no orbital term. It has no vibrations either. Nuclear spins, moments and abundances are from EasySpin's table, after Stone (IAEA INDC(NDS)-0658 and 0650).", "lab_check": "For nuclei other than transition-metal guests' own, the method passed its check against 73 measured couplings of 45 centres: HSE06's median error in a coupling's size was 7%, with 65 within 30%. DD-PBE0's was 7%, r²SCAN's 10% and PBEsol's 19%. HSE06's median error in 16 measured quadrupole couplings' sizes was 8%, and 58 of 71 centres had the point group of their source's model. Signs weren't checked, and many of the measured values were read from abstracts or from others' tables. Another 8 measured centres have no finished calculation.", "known_error": "In tests in HSE06 on a few centres, the largest coupling of the atom with the most spin changed by up to 7% in a cell twice as large (5 centres, in SiC, AlN, Si₃N₄ and HfO₂), by up to 3% with a higher cutoff and finer grids (9 centres), and by under 1% when relaxed further (10). In the first two of those tests, weaker couplings changed by up to 11% and 6%. All of those were at the Γ point. For five more centres in smaller cells of InGaZnO₄, In₂O₃ and ZnO, three of them at a mean-value point, the higher cutoff and finer grids changed none by over 4%. In narrower gaps the spin reaches further, and the errors are larger: for Se⁺ in Si, in PBEsol, 512 sites on a mesh changed the nearest Si's coupling by about 20%, and a weaker one by over a factor of two. Each PAW file was tested on a few small radicals or free ions, against all-electron X2C in PySCF in the same functional, with the coupling's operator by our own code. Each isotope below has VASP's error in a for the worst test with s-like spin, and for the worst with pure p or d spin, whose a comes from polarisation alone, where there was such a test. Those errors are percentages of the all-electron HSE06 value, and a positive one lies on the side away from zero. With p or d spin, much of r²SCAN's and PBEsol's difference from HSE06 in a is this error in the core's treatment, so b and the atoms' spins compare the functionals more fairly. The field gradients weren't tested in that way. Quadrupole couplings of B, Zn, Ga, Ge and In may be somewhat off. Searching 61 defects again, with three times the random moves, found a lower state at 7 of their 183 stable charges (4%).", "definitions": "Couplings are for H = S·A·I, with the state's whole spin S, and include the sign of the isotope's magnetic moment. The isotropic part a is the contact term. The axial part b is half of the dipolar principal value of largest size, so an axial tensor has a + 2b along its axis and a − b across it. At g = 2, 28.0 MHz splits a line by 1 mT. Vzz is the electric field gradient's principal value of largest size, and η is |Vxx − Vyy|/|Vzz|. In the methods other than HSE06, b and Vzz are from the principal values whose axes lie nearest to HSE06's. An atom's spin is the net spin, in electrons, of all the space that is nearer to it than to any other atom, so a vacancy's is shared among its neighbours. The parts by angular momentum are those within its PAW sphere, which misses much of a diffuse orbital and can take in some of a neighbour's. Places are in Å from the defect's middle. They and the axes are in the Cartesian frame of the primitive cell below. A small v is a vacancy.", "notes": ["The search met a lower state, at this charge or another, in which the host had rearranged further or another defect had formed. That state wasn't taken as a start.", "The quadrupole coupling of Al may be somewhat too small, through its PAW file."], "structure_in_HSE06": {"in_words": "One Al lies on a 6-fold site of Ti, with 6 O at 1.87 to 2.06 Å.", "atoms_as_element_x_y_z_spin": ["Al 0.00 0.00 0.00 -0.01", "O 0.00 -1.79 -0.52 0.01", "O 1.84 0.14 0.27 0.04", "O 0.00 0.03 1.87 0.00", "O -1.84 0.14 0.27 0.04", "O 0.00 1.95 -0.33 0.88", "O 0.00 0.16 -2.06 0.87"]}, "spin_on_all_atoms_by_element": {"HSE06": {"Al": -0.01, "O": 2.12, "Ti": -0.1}, "DD-PBE0": {"Al": -0.01, "O": 2.12, "Ti": -0.11}, "r²SCAN": {"Al": -0.01, "O": 2.13, "Ti": -0.12}, "PBEsol": {"Al": -0.01, "O": 2.12, "Ti": -0.11}}, "isotopes": {"²⁷Al": {"I": "5/2", "γ/2π_MHz/T": 11.103, "Q_barn": 0.1466, "natural_abundance_percent": 100.0, "tests_on_radicals": {"with s-like spin": {"all_electron_a_in_HSE06_MHz": 640, "VASP's_error_percent": {"HSE06": -1, "r²SCAN": -5, "PBEsol": 0}}, "with pure p spin": {"all_electron_a_in_HSE06_MHz": -118, "VASP's_error_percent": {"HSE06": 4, "r²SCAN": 11, "PBEsol": -4}}, "VASP's_error_in_b_in_HSE06_percent": 0}}, "¹⁷O": {"I": "5/2", "γ/2π_MHz/T": -5.774, "Q_barn": -0.0256, "natural_abundance_percent": 0.038, "tests_on_radicals": {"with s-like spin": {"all_electron_a_in_HSE06_MHz": -275, "VASP's_error_percent": {"HSE06": 3, "r²SCAN": 15, "PBEsol": 6}}, "with pure p spin": {"all_electron_a_in_HSE06_MHz": -58.8, "VASP's_error_percent": {"HSE06": 5, "r²SCAN": 69, "PBEsol": 19}}, "VASP's_error_in_b_in_HSE06_percent": 2}}, "⁴⁷Ti": {"I": "5/2", "γ/2π_MHz/T": -2.404, "Q_barn": 0.302, "natural_abundance_percent": 7.44, "tests_on_radicals": {"with pure d spin": {"all_electron_a_in_HSE06_MHz": 54.8, "VASP's_error_percent": {"HSE06": 21, "r²SCAN": -7}}, "with s-like spin": {"all_electron_a_in_HSE06_MHz": -40.1, "VASP's_error_percent": {"HSE06": -18, "r²SCAN": 28, "PBEsol": -20}}, "VASP's_error_in_b_in_HSE06_percent": 6}}}, "about_the_shells": "No symmetry was imposed on the runs. The approximate point group has those of the crystal's operations that keep the nearby atoms within 0.07 Å (0.2 Å in a flexible network, if its bonds match), and the main spins and their couplings within 15%, in HSE06 or on a mesh if one was run. Spins and tensors are averaged over it, since the supercell and its k-point often have less symmetry than the defect. Where they split like nuclei by more than that, the group found is too low. A shell is the nuclei of one element that lie about as far from the defect's middle and whose principal values match within about 5% of the largest, by symmetry or by chance. Its values are their mean, and its place, neighbours and axis are those of one of them. Only the defect's own atoms, those with the most spin and the most strongly coupled are given, and none that lies nearly as close to the defect's image in the next cell. The values are for one frozen structure, whose spin can be gathered on fewer atoms than ESR finds. A real centre that hops or tunnels between like distortions shows their average, and one on another of the host's sites may differ.", "approximate_point_group": "Cs", "shells": [{"nucleus": "²⁷Al", "count": 1, "role": "the defect's own", "place_Å": "0.00 0.00 0.00", "from_the_nearest_atom_with_the_most_spin_Å": 1.98, "neighbours": "6 O at 1.87 to 2.06 Å", "spin_on_each_atom": {"HSE06": -0.011, "DD-PBE0": -0.011, "r²SCAN": -0.013, "PBEsol": -0.01}, "spin_in_its_sphere_in_HSE06": {"s": -0.004, "p": -0.007, "d": -0.003}, "isotropic_a_MHz": {"HSE06": -15.5, "DD-PBE0": -15.1, "r²SCAN": -15.4, "PBEsol": -14.8}, "axial_b_MHz": {"HSE06": -0.54, "DD-PBE0": -0.5, "r²SCAN": -0.44, "PBEsol": -0.28}, "principal_values_in_HSE06_MHz": [-16.5, -15.2, -14.6], "axis_of_b_in_HSE06": "1.00 0.00 0.00", "quadrupole_coupling_eQVzz/h_MHz": {"HSE06": 4.52, "DD-PBE0": 4.26, "r²SCAN": 4.0, "PBEsol": 3.44}, "η_in_HSE06": 0.93}, {"nucleus": "¹⁷O", "count": 2, "role": "the one with the most spin in HSE06", "place_Å": "0.00 1.95 -0.33", "neighbours": "1 Al at 1.98 Å and 2 Ti at 2.10 to 2.28 Å", "spin_on_each_atom": {"HSE06": 0.878, "DD-PBE0": 0.837, "r²SCAN": 0.811, "PBEsol": 0.679}, "spin_in_its_sphere_in_HSE06": {"s": 0.013, "p": 0.701}, "isotropic_a_MHz": {"HSE06": -24.8, "DD-PBE0": -20.9, "r²SCAN": -48.2, "PBEsol": -12.5}, "core's_part_of_a_in_HSE06_MHz": 55.5, "axial_b_MHz": {"HSE06": -64.7, "DD-PBE0": -62.1, "r²SCAN": -60.4, "PBEsol": -49.4}, "principal_values_in_HSE06_MHz": [-154, 40.3, 39.5], "axis_of_b_in_HSE06": "1.00 0.00 0.00", "quadrupole_coupling_eQVzz/h_MHz": {"HSE06": -14.1, "DD-PBE0": -13.3, "r²SCAN": -12.8, "PBEsol": -9.87}, "η_in_HSE06": 0.22}, {"nucleus": "¹⁷O", "count": 2, "place_Å": "1.87 1.94 -2.86", "from_the_nearest_atom_with_the_most_spin_Å": 2.71, "neighbours": "3 Ti at 1.91 to 2.02 Å", "spin_on_each_atom": {"HSE06": 0.051, "DD-PBE0": 0.061, "r²SCAN": 0.067, "PBEsol": 0.086}, "spin_in_its_sphere_in_HSE06": {"s": 0.002, "p": 0.047}, "isotropic_a_MHz": {"HSE06": -5.81, "DD-PBE0": -5.38, "r²SCAN": -7.26, "PBEsol": -4.17}, "core's_part_of_a_in_HSE06_MHz": 3.82, "axial_b_MHz": {"HSE06": -4.06, "DD-PBE0": -4.69, "r²SCAN": -5.06, "PBEsol": -6.02}, "principal_values_in_HSE06_MHz": [-13.9, -2.27, -1.24], "axis_of_b_in_HSE06": "0.38 0.82 -0.43", "quadrupole_coupling_eQVzz/h_MHz": {"HSE06": 1.41, "DD-PBE0": 1.33, "r²SCAN": 1.22, "PBEsol": 1.15}, "η_in_HSE06": 0.53}, {"nucleus": "¹⁷O", "count": 2, "place_Å": "1.84 0.14 0.27", "from_the_nearest_atom_with_the_most_spin_Å": 2.65, "neighbours": "1 Al at 1.87 Å and 2 Ti at 1.88 to 2.04 Å", "spin_on_each_atom": {"HSE06": 0.044, "DD-PBE0": 0.054, "r²SCAN": 0.061, "PBEsol": 0.084}, "spin_in_its_sphere_in_HSE06": {"s": 0.002, "p": 0.04}, "isotropic_a_MHz": {"HSE06": -5.46, "DD-PBE0": -5.09, "r²SCAN": -6.91, "PBEsol": -3.92}, "core's_part_of_a_in_HSE06_MHz": 3.25, "axial_b_MHz": {"HSE06": -3.27, "DD-PBE0": -3.89, "r²SCAN": -4.34, "PBEsol": -5.6}, "principal_values_in_HSE06_MHz": [-12.0, -3.05, -1.34], "axis_of_b_in_HSE06": "-0.46 0.79 -0.40", "quadrupole_coupling_eQVzz/h_MHz": {"HSE06": -1.58, "DD-PBE0": -1.51, "r²SCAN": -1.37, "PBEsol": -1.32}, "η_in_HSE06": 0.48}, {"nucleus": "¹⁷O", "count": 2, "place_Å": "1.87 3.83 0.33", "from_the_nearest_atom_with_the_most_spin_Å": 2.73, "neighbours": "3 Ti at 1.91 to 2.00 Å", "spin_on_each_atom": {"HSE06": 0.033, "DD-PBE0": 0.038, "r²SCAN": 0.042, "PBEsol": 0.053}, "spin_in_its_sphere_in_HSE06": {"s": 0.001, "p": 0.03}, "isotropic_a_MHz": {"HSE06": -4.06, "DD-PBE0": -3.8, "r²SCAN": -5.03, "PBEsol": -3.23}, "core's_part_of_a_in_HSE06_MHz": 2.44, "axial_b_MHz": {"HSE06": -2.99, "DD-PBE0": -3.37, "r²SCAN": -3.61, "PBEsol": -4.22}, "principal_values_in_HSE06_MHz": [-10.0, -1.09, -1.04], "axis_of_b_in_HSE06": "0.39 0.88 0.26", "quadrupole_coupling_eQVzz/h_MHz": {"HSE06": -1.12, "DD-PBE0": -1.04, "r²SCAN": -0.92, "PBEsol": -0.92}, "η_in_HSE06": 0.97}, {"nucleus": "¹⁷O", "count": 2, "place_Å": "-1.87 -1.73 -2.88", "from_the_nearest_atom_with_the_most_spin_Å": 2.78, "neighbours": "3 Ti at 1.92 to 2.00 Å", "spin_on_each_atom": {"HSE06": 0.03, "DD-PBE0": 0.036, "r²SCAN": 0.04, "PBEsol": 0.05}, "spin_in_its_sphere_in_HSE06": {"s": 0.001, "p": 0.027}, "isotropic_a_MHz": {"HSE06": -3.41, "DD-PBE0": -3.2, "r²SCAN": -4.36, "PBEsol": -2.62}, "core's_part_of_a_in_HSE06_MHz": 2.24, "axial_b_MHz": {"HSE06": -2.75, "DD-PBE0": -3.16, "r²SCAN": -3.44, "PBEsol": -3.97}, "principal_values_in_HSE06_MHz": [-8.91, -0.7, -0.62], "axis_of_b_in_HSE06": "0.38 0.88 0.28", "quadrupole_coupling_eQVzz/h_MHz": {"HSE06": -1.19, "DD-PBE0": -1.1, "r²SCAN": -0.97, "PBEsol": -0.92}, "η_in_HSE06": 0.77}, {"nucleus": "⁴⁷Ti", "count": 1, "place_Å": "-0.01 2.15 -2.60", "from_the_nearest_atom_with_the_most_spin_Å": 2.06, "neighbours": "6 O at 1.85 to 2.28 Å", "spin_on_each_atom": {"HSE06": -0.038, "DD-PBE0": -0.038, "r²SCAN": -0.041, "PBEsol": -0.035}, "spin_in_its_sphere_in_HSE06": {"s": -0.002, "p": -0.005, "d": -0.036}, "isotropic_a_MHz": {"HSE06": 2.95, "DD-PBE0": 2.71, "r²SCAN": 4.24, "PBEsol": 2.39}, "core's_part_of_a_in_HSE06_MHz": -0.97, "axial_b_MHz": {"HSE06": -0.09, "DD-PBE0": -0.09, "r²SCAN": -0.07, "PBEsol": -0.04}, "principal_values_in_HSE06_MHz": [3.05, 3.02, 2.77], "axis_of_b_in_HSE06": "0.00 -0.06 1.00", "quadrupole_coupling_eQVzz/h_MHz": {"HSE06": 37.2, "DD-PBE0": 36.1, "r²SCAN": 36.0, "PBEsol": 32.4}, "η_in_HSE06": 0.59}, {"nucleus": "⁴⁷Ti", "count": 1, "place_Å": "0.00 4.02 -0.01", "from_the_nearest_atom_with_the_most_spin_Å": 2.1, "neighbours": "6 O at 1.85 to 2.10 Å", "spin_on_each_atom": {"HSE06": -0.023, "DD-PBE0": -0.024, "r²SCAN": -0.025, "PBEsol": -0.023}, "spin_in_its_sphere_in_HSE06": {"s": -0.001, "p": -0.003, "d": -0.022}, "isotropic_a_MHz": {"HSE06": 1.68, "DD-PBE0": 1.56, "r²SCAN": 2.51, "PBEsol": 1.43}, "core's_part_of_a_in_HSE06_MHz": -0.59, "axial_b_MHz": {"HSE06": -0.1, "DD-PBE0": -0.1, "r²SCAN": -0.12, "PBEsol": -0.08}, "principal_values_in_HSE06_MHz": [1.82, 1.74, 1.47], "axis_of_b_in_HSE06": "0.00 0.20 0.98", "quadrupole_coupling_eQVzz/h_MHz": {"HSE06": 24.3, "DD-PBE0": 23.7, "r²SCAN": 23.3, "PBEsol": 21.7}, "η_in_HSE06": 0.24}], "agreement_between_methods": {"about": "Each is against HSE06. The overlap is 1 − Σ|s − s′|/Σ(|s| + |s′|) over all atoms, and is 1 where their spins are the same. The counts and the mean are over the shells above that have a principal value of 5 MHz or more in HSE06, and the mean is of the changes' sizes, in the principal value whose axis lies nearest to that of HSE06's largest.", "DD-PBE0": {"overlap_of_the_atoms'_spins": 0.96, "shells_with_the_same_sign_of_a": "6 of 6", "same_strongest_shell": true, "mean_change_in_the_largest_principal_value_percent": 6}, "r²SCAN": {"overlap_of_the_atoms'_spins": 0.93, "shells_with_the_same_sign_of_a": "6 of 6", "same_strongest_shell": true, "mean_change_in_the_largest_principal_value_percent": 19}, "PBEsol": {"overlap_of_the_atoms'_spins": 0.82, "shells_with_the_same_sign_of_a": "6 of 6", "same_strongest_shell": true, "mean_change_in_the_largest_principal_value_percent": 19}}, "host_crystal": {"space_group": "I4_1/amd", "primitive_cell_Å": ["-3.7775 0.0000 0.0000", "0.0000 -3.7775 0.0000", "1.8888 1.8888 4.7904"], "supercell_matrix": [[2, -1, 2], [1, -2, -2], [4, 1, 1]], "nearest_image_Å": 12.8}, "run_times": ["a rough start in PBEsol or PBEsol+U, an HSE06 relaxation, and the couplings in HSE06 and then in the three other methods, in VASP (162 atoms): 10,208 s on 16 vCPUs (AMD EPYC)."]}